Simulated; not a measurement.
{"formula": "NiCoO3", "space_group": "P-1", "property": "electric field gradients and quadrupole couplings", "method": {"name": "r²SCAN+U (U = 2.4 eV on Ni and 2.3 eV on Co)", "program": "our DFT code", "known_error": "In our tests on 74 crystals, none a known magnet or with a U, 83 quadrupole couplings lay typically 10% from the measured ones, but small ones can be far off, and in four salts with nearly degenerate d orbitals Fe's Mössbauer splittings were mostly 1.6 to 3 times too large."}, "notes": ["The gradients are for atoms at rest. Vzz is the tensor's principal value of largest size. A coupling is the size of eQVzz/h, for the isotope's tabulated quadrupole moment Q (Stone, IAEA, INDC(NDS)-0833, 2021). A site's number counts its element's sites in the structure's order.", "The gradient at Ni is less sure than the known error says. In our repeats of gradients over 0.3 × 10²¹ V/m² that passed our other checks, our DFT code's and VASP's sizes differed by over a quarter at 17 of 48 sites of Ni and 12 of 44 of Ir, against 4% of all others.", "The gradients are those of the magnetic state, whose order, uneven filling of the orbitals or slight distortion can give a site a gradient or an asymmetry that the structure's symmetry forbids. Where it makes a site's atoms differ, the largest is given. An NQR line leaves out the hyperfine field of that order, which would split it.", "The remaining notes are on the crystal's structure and ground state.", "In our tests on oxides, the gap in r²SCAN with a U missed measured ones by 0.5 eV on average, and was about as often too wide as too narrow.", "r²SCAN+U can choose the wrong magnetic order, or give one to a crystal that really has none."], "caution": "The crystal's structure or ground state is in some doubt; see the notes after the results.", "structure": {"cell": {"a": 4.829, "b": 4.831, "c": 5.248, "alpha": 116.44, "beta": 90.66, "gamma": 119.27}, "sites": [["Ni", "2i", 0.146, 0.289, 0.4348], ["Co", "2i", 0.3372, 0.6858, 0.0261], ["O", "2i", 0.0612, 0.787, 0.2265], ["O", "2i", 0.276, 0.8208, 0.7633], ["O", "2i", 0.45, 0.5082, 0.2339]], "relaxed_in": "r²SCAN+U (U = 2.4 eV on Ni and 2.3 eV on Co)", "starting_structure": "a calculated one from the Materials Project"}, "values": {"sites": {"Ni": {"Vzz_1e21_V_per_m2": 1.21, "asymmetry": 0.46, "isotope": "61Ni", "quadrupole_coupling_size_MHz": 4.76, "highest_NQR_line_MHz": 2.46}, "Co": {"Vzz_1e21_V_per_m2": -15.1, "asymmetry": 0.09, "Vzz_axis": "towards a neighbouring O", "isotope": "59Co", "quadrupole_coupling_size_MHz": 153, "highest_NQR_line_MHz": 32.8}, "O1": {"Vzz_1e21_V_per_m2": -7.88, "asymmetry": 0.34, "isotope": "17O", "quadrupole_coupling_size_MHz": 4.88, "highest_NQR_line_MHz": 1.43}, "O2": {"Vzz_1e21_V_per_m2": -8.16, "asymmetry": 0.23, "isotope": "17O", "quadrupole_coupling_size_MHz": 5.05, "highest_NQR_line_MHz": 1.5}, "O3": {"Vzz_1e21_V_per_m2": -9.84, "asymmetry": 0.03, "isotope": "17O", "quadrupole_coupling_size_MHz": 6.09, "highest_NQR_line_MHz": 1.83}}}, "ground_state": {"method": "r²SCAN+U", "program": "our DFT code", "energy_above_hull_meV_per_atom": 67, "magnetic_order": "antiferromagnetic"}, "notes_on_the_results": {"notes": ["By Löwdin's projections, Co's d orbitals hold 7.10 electrons, and dxy + dx²−y² − (dxz + dyz)/2 − dz² is −0.55, with z along the axis of Vzz. These counts move charge from anions to cations, so they compare only between sites with like neighbours, and to about 0.03 electron. A positive imbalance makes Vzz more positive, but uneven p orbitals, which aren't counted, often outweigh it.", "The remaining notes are on the crystal's structure and ground state.", "The crystal's relaxation began in space group P1 with 10 atoms in the primitive cell, and ended within 0.03 Å of the higher symmetry of space group P-1.", "Against the structure on which the magnetic orders were first compared, the lowest one's relaxation strains the crystal by up to 1.7% and shifts atoms by up to 0.04 Å.", "The electrons with a U may settle in several states, and this is the lowest that a search found in this cell."]}, "run_times": {"this_property": ["Our DFT code, r²SCAN+U single point with electric field gradients (20 atoms, 210 k-points, spin-polarised): 53 s on 16 vCPUs (AMD EPYC).", "Our DFT code, r²SCAN+U single point (20 atoms, 210 k-points, spin-polarised): 41 s on 16 vCPUs (AMD EPYC).", "Together these used 25 vCPU-minutes."]}}